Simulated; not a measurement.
{"title": "Dissociative adsorption, on bare Mo(110): NH₃ dissociates at a bond to H", "sort": "dissociative adsorption", "process": "Steps of this sort occur in chemical vapour and atomic layer deposition. These molecules and this surface are one of many combinations that were calculated for comparison, and need not be a working process.", "equation": "NH₃ → NH₂* + H*", "notation": "A star marks what is bound to the surface.", "surface": "bare Mo(110)", "molecules": ["NH₃, ammonia"], "series": [{"series": "on several surfaces: NH₃ dissociates at a bond to H", "what_changes": "the surface", "here": "bare Mo(110)"}, {"series": "on bare Mo(110): HY dissociates at a bond to H", "what_changes": "the molecule HY", "here": "NH₃"}], "method": {"slab": "The slab was cut from the bulk crystal, with 4 atomic layers. The lowest 2 are held at the bulk's places. The cell has r²SCAN+rVV10's own lattice constants. For this record DFT relaxed all but the 32 held atoms of the slab's 64 (Mo₆₄), in a periodic cell of 10.89 by 10.89 Å at 109° (1.12 nm²) that is 22.5 Å high.", "dft": "Plane-wave PAW DFT in our DFT code, with a cutoff of 510 eV (around which the plane waves fade out), a 3×3 mesh of k-points centred on Γ, Gaussian smearing of 0.2 eV and a dipole correction. Each gas is one molecule in a box, at the same cutoff. Structures were converged on r²SCAN+rVV10's own forces, to 0.03 eV/Å unless a doubt says otherwise, by our optimiser, in which a learned potential only chooses the next point. Each energy is then a single point with a search for lower electronic states, magnetic ones included. The values in rev-vdW-DF2 and RPBE are such single points on r²SCAN+rVV10's structures, and not those methods' own minima or saddles. RPBE has no dispersion term, so can put a state that dispersion binds, as it does a large adsorbed molecule, far too high.", "search": "Paths were searched with the potential PET-MAD (PET-MAD-S 1.6, learned from r²SCAN without spin), with D3(BJ) added. From 2 choices of reacting atoms it relaxed 217 poses with the bonds half made, tried to climb from 29 of them to saddles, and drove the bonds from 20 other starts, and found 48 paths, repeats included. The choices were of these sorts: over one Mo atom; with the molecule's H brought to a Mo atom bonded to ten Mo, and its N to a Mo atom bonded to ten Mo. A second learned potential made 140 further searches for saddles and relaxed 200 poses of the adsorbed gas. The path that is given began as the second potential's proposal. 5 of the lowest paths were then tried in DFT. The record gives one that runs downhill from the gas if there is one, and otherwise the lowest, preferring those without side reactions. Each saddle has a negative curvature in DFT, and was followed down on both sides. A lower path, or another reaction altogether, may exist. Any barrier between the gas and the path's start wasn't searched for in DFT.", "zero_point_terms": "They are harmonic, from the vibrations of 5 atoms at and around the reacting bonds, with all the others held. Each is for r²SCAN+rVV10's own states, and needn't suit a method whose value is between others.", "warnings": "The optimiser's points go through the program's interface for dynamics, which can warn of a trajectory's energy whenever the search jumps to an unrelated structure. A real change of electronic state at a given structure shows against its single point, and is then listed as a doubt."}, "known_errors": ["This sort of step missed our check against measurements. Against 10 barriers from the gas to the dissociation of H₂, CH₄ and NH₃ on elemental metals, derived from experiments, r²SCAN+rVV10 was off by 0.34 eV on average (55% of their mean size), and too low in 9. Of 24 differences over 0.3 eV between those cases, r²SCAN+rVV10 had the right sign in 24, and was off by 0.26 eV (35%) on average. Most of the references are for a rigid face, where ours relaxes. That of H₂ on Ru is on the way in from the gas, where ours is a later saddle. No precursor was checked.", "In 97 random steps of this kind, searched with one potential, a second search with twice the tries found a path more than 0.1 eV lower, or one with no barrier, in 16, where barriers averaged 0.9 eV. Three slower ones hadn't ended, and neither search can find a mechanism that wasn't among its routes.", "On our structures, mostly of non-metals, VASP's single points repeated 133 of r²SCAN+rVV10's barriers to 0.008 eV on average (1% of their mean size), and 159 reaction energies to 0.012 eV (1%). A finer k-mesh moved such values by under 0.01 eV on average (under 1%), and by 0.17 eV at most.", "Energies are electronic ones, extrapolated to no smearing, with no zero-point, thermal or entropy terms and no spin–orbit coupling. They hold for this slab and coverage, and the slab's size wasn't varied for this case."], "reacting_bonds": {"site_and_mechanism": "over one Mo atom (as the search began, since a pair that it drew together doesn't meet on the path)", "bonds_to_break": ["H66–N65"], "pairs_that_the_search_drew_together": ["H66–Mo52", "N65–Mo52"]}, "outcome": "One saddle was found on the path.", "values": [{"quantity": "barrier", "definition": "The energy of the saddle less that of the path's start.", "eV": {"r²SCAN+rVV10": 0.77, "rev-vdW-DF2": 0.76, "RPBE": 0.93}, "agreement": "The slab's 2 methods with dispersion span 0.01 eV, or 1% of r²SCAN+rVV10's value.", "zero_point_term_to_add_eV": {"r²SCAN+rVV10": -0.19}}, {"quantity": "saddle's energy from the gas", "definition": "The energy of the saddle less that of the reactants apart. It's negative where the saddle lies below the gas's level.", "eV": {"r²SCAN+rVV10": -0.44, "rev-vdW-DF2": -0.36, "RPBE": 0.26}, "agreement": "The slab's 2 methods with dispersion agree on the sign, and span 0.08 eV, or 18% of r²SCAN+rVV10's value. RPBE, without dispersion, has the opposite sign to r²SCAN+rVV10.", "zero_point_term_to_add_eV": {"r²SCAN+rVV10": -0.09}}, {"quantity": "reverse barrier", "definition": "The energy of the saddle less that of the path's end.", "eV": {"r²SCAN+rVV10": 1.6, "rev-vdW-DF2": 1.5, "RPBE": 1.46}, "agreement": "The slab's 2 methods with dispersion span 0.10 eV, or 6% of r²SCAN+rVV10's value.", "zero_point_term_to_add_eV": {"r²SCAN+rVV10": -0.05}}, {"quantity": "adsorption energy", "definition": "The energy of the path's start less that of the reactants apart. It's negative where the gas binds, before it reacts. Only places near the reacting sites were searched.", "eV": {"r²SCAN+rVV10": -1.22, "rev-vdW-DF2": -1.12, "RPBE": -0.67}, "agreement": "The slab's 2 methods with dispersion agree on the sign, and span 0.10 eV, or 8% of r²SCAN+rVV10's value. RPBE, without dispersion, has the same sign as r²SCAN+rVV10.", "zero_point_term_to_add_eV": {"r²SCAN+rVV10": 0.1}}, {"quantity": "reaction energy", "definition": "The energy of the path's end less that of the reactants apart. It's negative where the step releases energy. The product is the minimum in which this path ends, and may not be the lowest.", "eV": {"r²SCAN+rVV10": -2.04, "rev-vdW-DF2": -1.86, "RPBE": -1.2}, "agreement": "The slab's 2 methods with dispersion agree on the sign, and span 0.18 eV, or 9% of r²SCAN+rVV10's value. RPBE, without dispersion, has the same sign as r²SCAN+rVV10.", "zero_point_term_to_add_eV": {"r²SCAN+rVV10": -0.04}}, {"quantity": "reaction energy to the lowest product found", "definition": "The same equation's energy, to the lowest product of a separate search over sites and conformers, which a learned potential proposed and DFT relaxed. No path to that product was calculated. This case's series take this value. Its route or site, before it relaxed: with the molecule's H brought to a Mo atom bonded to ten Mo, and its N to a Mo atom bonded to ten Mo. In it N65 is bonded to H68, H67, Mo64 and Mo52; H66 is bonded to Mo56, Mo52 and Mo53.", "eV": {"r²SCAN+rVV10": -2.13, "rev-vdW-DF2": -1.96, "RPBE": -1.32}, "agreement": "The slab's 2 methods with dispersion agree on the sign, and span 0.17 eV, or 8% of r²SCAN+rVV10's value. RPBE, without dispersion, has the same sign as r²SCAN+rVV10."}], "rate_constants": {"about": "log₁₀ of rates in s⁻¹ over one saddle at one site, by harmonic transition-state theory. Each takes its method's energies, and r²SCAN+rVV10's quantum vibrations of the atoms that the zero-point terms cover, with those under 50 cm⁻¹ raised to that. The spread is that of the methods with dispersion. It isn't the whole error, since tunnelling, other paths, anharmonic motion and the other atoms' entropy are left out. None is given where a barrier is too low for the theory, or from a molecule that the method binds by under 3kT. They haven't been checked against measurements, and aren't rates of growth or etching.", "tables": [{"of": "From the path's start over the saddle. The molecule can desorb instead, so this doesn't rank gases by how readily they react.", "rates": [{"celsius": 100, "log10_per_second": {"r²SCAN+rVV10": 4.0, "rev-vdW-DF2": 4.2, "RPBE": 2.0}, "spread_in_decades": 0.2}, {"celsius": 200, "log10_per_second": {"r²SCAN+rVV10": 5.7, "rev-vdW-DF2": 5.8, "RPBE": 4.1}, "spread_in_decades": 0.1}, {"celsius": 300, "log10_per_second": {"r²SCAN+rVV10": 6.8, "rev-vdW-DF2": 6.9, "RPBE": 5.5}, "spread_in_decades": 0.1}, {"celsius": 400, "log10_per_second": {"r²SCAN+rVV10": 7.6, "rev-vdW-DF2": 7.7, "RPBE": 6.5}, "spread_in_decades": 0.1}]}, {"of": "Backwards from the path's end over the saddle.", "rates": [{"celsius": 100, "log10_per_second": {"r²SCAN+rVV10": -8.0, "rev-vdW-DF2": -6.7, "RPBE": -6.2}, "spread_in_decades": 1.3}, {"celsius": 200, "log10_per_second": {"r²SCAN+rVV10": -3.5, "rev-vdW-DF2": -2.4, "RPBE": -2.0}, "spread_in_decades": 1.1}, {"celsius": 300, "log10_per_second": {"r²SCAN+rVV10": -0.5, "rev-vdW-DF2": 0.3, "RPBE": 0.7}, "spread_in_decades": 0.8}, {"celsius": 400, "log10_per_second": {"r²SCAN+rVV10": 1.6, "rev-vdW-DF2": 2.3, "RPBE": 2.6}, "spread_in_decades": 0.7}]}]}, "states": {"about": "All of these are r²SCAN+rVV10's, unless a key names another method. An atom's number is its place in the cell, and a bonded neighbour is any atom within about 1.3 times the sum of the covalent radii, which at a saddle can be a mere contact. Energies count from the surface before the step, with any arriving gas far away. An imaginary wavenumber is from DFT's curvature along a direction that the optimiser's model gave, so its size is a lower limit. Stiff vibrations are the harmonic ones above 1300 cm⁻¹, of the atoms around the reacting bonds alone. Where a molecule has no bound empty level, its LUMO is a state of its box. A d band's centre is taken from 10 eV below the Fermi level to 5 eV above. The dipole is the whole cell's, and is positive where its positive end is on top.", "in_order": [{"state": "the surface before the step", "is": "a minimum", "bonded_neighbours_Å": {"Mo52": "10 Mo at 2.65 to 3.14"}, "bader_charges_e": {"Mo52": -0.07}, "work_function_eV": 4.74, "d_band_centres_from_the_fermi_level_eV": {"Mo52": -0.34}, "dipole_e_Å": 0.08}, {"state": "the arriving gas", "is": "a molecule of NH₃", "lengths_Å": {"H66–N65": 1.01}, "stiff_vibrations_per_cm": [1669, 1671, 3472, 3592, 3593], "bonded_neighbours_Å": {"N65": "H67 1.01, H66 1.01, H68 1.01", "H66": "N65 1.01"}, "bader_charges_e": {"N65": -1.05, "H66": 0.35}, "homo_lumo_gap_eV": {"r²SCAN+rVV10": 6.23}}, {"state": "the path's start", "is": "a minimum", "energy_eV": -1.22, "lengths_Å": {"H66–N65": 1.02, "H66–Mo52": 2.81, "N65–Mo52": 2.29}, "stiff_vibrations_per_cm": [1625, 1629, 3420, 3535, 3546], "bonded_neighbours_Å": {"Mo52": "N65 2.29, 10 Mo at 2.74 to 3.16", "N65": "H68 1.02, H67 1.02, H66 1.02, Mo52 2.29", "H66": "N65 1.02"}, "bader_charges_e": {"Mo52": 0.2, "N65": -1.15, "H66": 0.4, "sum over the atoms from the gas": 0.06}, "work_function_eV": 4.01, "dipole_e_Å": 0.52}, {"state": "the saddle", "is": "a saddle", "energy_eV": -0.44, "lengths_Å": {"H66–N65": 1.33, "H66–Mo52": 2.95, "N65–Mo52": 2.24}, "imaginary_wavenumber_per_cm": 1332, "stiff_vibrations_per_cm": [1462, 1603, 3403, 3483], "bonded_neighbours_Å": {"Mo52": "N65 2.24, 10 Mo at 2.66 to 3.19", "N65": "H68 1.02, H67 1.02, H66 1.33, Mo52 2.24, Mo51 2.39", "H66": "N65 1.33, Mo51 1.93"}, "bader_charges_e": {"Mo52": 0.21, "N65": -1.2, "H66": 0.05, "sum over the atoms from the gas": -0.34}, "work_function_eV": 4.26, "dipole_e_Å": 0.37, "other_bonds_since_the_reactants": "Mo51–N65 and Mo51–H66 formed"}, {"state": "the path's end", "is": "a minimum", "energy_eV": -2.04, "lengths_Å": {"H66–N65": 2.43, "H66–Mo52": 3.21, "N65–Mo52": 2.16}, "stiff_vibrations_per_cm": [1442, 1559, 3434, 3509], "bonded_neighbours_Å": {"Mo52": "N65 2.16, 10 Mo at 2.68 to 3.18", "N65": "H68 1.02, H67 1.02, Mo52 2.16, Mo51 2.19", "H66": "Mo55 1.87, Mo56 2.00, Mo51 2.13"}, "bader_charges_e": {"Mo52": 0.28, "N65": -1.27, "H66": -0.49, "sum over the atoms from the gas": -1.02}, "work_function_eV": 4.41, "dipole_e_Å": 0.27, "other_bonds_since_the_reactants": "Mo51–N65, Mo51–H66, Mo55–H66 and Mo56–H66 formed"}]}, "structures": {"about": "Positions in Å of the reacting groups and the atoms that hold them, with the vacuum along +z. The slab is periodic in its plane, so two bonded atoms may be printed a cell apart. The minima and saddles are r²SCAN+rVV10's.", "the path's start": "Mo51 5.44 -0.01 12.57; Mo52 4.54 2.57 12.72; Mo55 8.17 0.00 12.59; Mo56 7.27 2.58 12.57; N65 4.56 2.55 15.01; H66 5.31 1.95 15.35; H67 4.72 3.48 15.39; H68 3.69 2.19 15.39", "the saddle": "Mo51 5.50 0.02 12.62; Mo52 4.48 2.55 12.69; Mo55 8.16 0.01 12.62; Mo56 7.31 2.61 12.53; N65 5.26 1.49 14.50; H66 6.35 0.80 14.16; H67 5.82 2.12 15.07; H68 4.60 1.03 15.12", "the path's end": "Mo51 5.44 0.00 12.70; Mo52 4.47 2.56 12.68; Mo55 8.20 -0.02 12.59; Mo56 7.28 2.61 12.57; N65 4.74 1.24 14.37; H66 7.06 0.97 13.69; H67 5.47 1.43 15.05; H68 3.90 1.03 14.90"}, "run_times": ["search for the step's paths with the learned potential PET-MAD and D3(BJ) (68 atoms): 810 s on 16 vCPUs (AMD EPYC).", "first guesses at the step's saddles with the learned potential PET-MAD and D3(BJ) (68 atoms): 123 s on 16 vCPUs (Intel Xeon).", "searches for saddles and their ends with a learned potential, and not DFT, 3 runs (68 atoms): 5 to 74 s each on one shared H100.", "turning groups about their bonds, with no energies: 2 s on 4 vCPUs (AMD EPYC).", "relaxations with a learned potential, and not DFT, 2 runs (68 atoms): 13 to 34 s each on one shared H100.", "checks of the proposed structures with the learned potential PET-MAD and D3(BJ), 2 runs (68 atoms): 15 to 36 s each on 8 vCPUs (AMD EPYC).", "r²SCAN+rVV10 relaxation in our DFT code, with the learned potential PET-MAD choosing the steps, 7 runs (64 to 68 atoms): 86 to 757 s each on 16 vCPUs (AMD EPYC, Intel Xeon).", "r²SCAN+rVV10 single point in our DFT code, with a search for lower electronic states, 10 runs (64 to 68 atoms): 483 to 1,570 s each on 16 vCPUs (AMD EPYC, Intel Xeon, Intel Xeon 6975P-C).", "r²SCAN+rVV10 relaxation of a molecule in our DFT code, with the learned potential PET-MAD choosing the steps (4 atoms): 14 s on 8 vCPUs (AMD EPYC).", "r²SCAN+rVV10 single point of a molecule in our DFT code, with a search for lower electronic states (4 atoms): 14 s on 8 vCPUs (AMD EPYC).", "r²SCAN+rVV10 search for saddles and their ends in our DFT code, with the learned potential PET-MAD choosing the steps (68 atoms): 1,508 s on 16 vCPUs (AMD EPYC).", "search for the lowest product with the learned potential PET-MAD and D3(BJ) (68 atoms): 276 s on 16 vCPUs (AMD EPYC).", "rev-vdW-DF2 single point in our DFT code, with a search for lower electronic states, 2 runs (64 to 68 atoms): 275 to 292 s each on 16 vCPUs (AMD EPYC).", "RPBE single point in our DFT code, with a search for lower electronic states, 2 runs (64 to 68 atoms): 263 to 344 s each on 16 vCPUs (AMD EPYC, Intel Xeon).", "rev-vdW-DF2 single point of a molecule in our DFT code, with a search for lower electronic states (4 atoms): 11 s on 8 vCPUs (AMD EPYC).", "RPBE single point of a molecule in our DFT code, with a search for lower electronic states (4 atoms): 7 s on 8 vCPUs (AMD EPYC).", "rev-vdW-DF2 single points on 3 structures in our DFT code, with a search for lower electronic states (68 atoms): 1,037 s on 16 vCPUs (Intel Xeon).", "RPBE single points on 3 structures in our DFT code, with a search for lower electronic states (68 atoms): 669 s on 16 vCPUs (AMD EPYC).", "r²SCAN+rVV10 force constants by finite differences in our DFT code, 4 runs (64 to 68 atoms): 189 to 928 s each on 16 vCPUs (AMD EPYC).", "r²SCAN+rVV10 force constants by finite differences in our DFT code (4 atoms): 47 s on 8 vCPUs (AMD EPYC)."]}